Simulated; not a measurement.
{"formula": "Co2Rh7", "space_group": "P-31m", "property": "relaxed structure and formation energy", "method": {"name": "r²SCAN", "program": "dft", "known_error": "On magnetic metals in our tests, it missed measured formation enthalpies by 0.08 eV per atom and volumes by 2% on average. Its competing phases and elements may have used any of our builds. Put on one zero, their energies agreed within 0.13 meV per atom in nine of ten, but about one magnetic run in fifty ended in another state."}, "notes": ["A learned potential took the relaxation's first steps, and DFT finished it. No distortion of lower symmetry was looked for, except any that an order of spins or orbitals brings, so the crystal may be unstable against one.", "The hull is built from a list of measured and predicted phases of these elements, in the same method. Most of those were relaxed by a learned potential and then loosely by DFT, which in a few left the potential's cell as it was.", "In our tests the cohesive energies of 22 transition metals missed by 0.4 eV per atom on average, and a compound carries its elements' errors in proportion.", "The states at the Fermi level are averaged over about 0.1 eV.", "A label such as Rh1 counts that element's sites, in the structure's order.", "The formation energy is relative to ferromagnetic fcc Co (lower in r²SCAN than its usual form) and fcc Rh.", "Our list of phases has no other structure of this formula, so none was compared.", "r²SCAN puts the magnetic metals Cr, Fe and Co too low in energy beside many of their compounds, so one that has been made can seem unstable, most of all where that element is among its competing phases. In our tests, the formation energies of CoSb, Co₂P, Zr₂Co, HfCo₂, FeGe, FeSi and Cr₃Si lay about 0.1 to 0.2 eV per atom above measured ones, but those of Pt's alloys with Cr or Fe (CrPt₃, FePt, FePt₃ and Fe₃Pt) lay about as far below.", "The calculation leaves out spin–orbit coupling, which is strong on Rh, and can change or remove the moments, and with them the order and any gap.", "r²SCAN can give a metal moments that are too large, or that the real one lacks, and can choose the wrong order."], "structure": {"cell": {"a": 4.608, "c": 6.499}, "sites": [["Co", "2c", "1/3", "2/3", 0], ["Rh", "1a", 0, 0, 0], ["Rh", "6k", 0.3346, 0, 0.3261]], "relaxed_in": "r²SCAN", "before_relaxation": {"source": "a calculated one from the Alexandria database", "space_group": "P-31m", "cell": {"a": 4.652, "c": 6.534}, "sites": [["Co", "2c", "1/3", "2/3", 0], ["Rh", "1a", 0, 0, 0], ["Rh", "6k", 0.3364, 0, 0.3266]]}}, "values": {"formation_energy_eV_per_atom": 0.031, "energy_above_hull_meV_per_atom": 43, "cohesive_energy_eV_per_atom": 5.25, "band_gap_eV": 0.0, "states_at_fermi_level_per_eV_per_atom": 1.05, "unenhanced_sommerfeld_coefficient_mJ_per_K2_per_mol_of_atoms": 2.48, "density_g_per_cm3": 11.65, "volume_Å3_per_atom": 13.28, "magnetic_order": "antiferromagnetic", "kind_of_order_is_decided_in_this_method": true, "net_moment_μB_per_formula_unit": 0.0, "dimensions_of_bonding": 3, "is_polar": false, "nearest_neighbours_Å": {"Co–Rh": 2.62, "Rh–Rh": 2.62}, "neighbours": {"Co": "9 Rh (6 at 2.62 and 3 at 2.66 Å) and 3 Co at 2.66 Å [cuboctahedron]", "Rh1": "6 Rh at 2.62 Å and 6 Co at 2.66 Å [cuboctahedron]", "Rh2": "2 Co at 2.62 Å and 10 Rh at 2.62 to 2.74 Å [cuboctahedron]"}, "lowest_mixture_of_other_formulas": [{"formula": "Rh", "share_of_atoms": 0.587}, {"formula": "Co7Rh6", "space_group": "R-3m", "share_of_atoms": 0.413, "formation_energy_eV_per_atom": -0.029, "structure_is_from": "our own calculations"}], "energy_above_that_mixture_meV_per_atom": 43}, "run_times": {"relaxation_and_ground_state": ["The learned potential PET-OMat, first guess at the structure, which DFT may not use (9 atoms): 9 s on 4 vCPUs (AMD EPYC).", "r²SCAN single point, 6 runs (9 atoms): from 10 s (384 k-points, light settings) to 29 s (384 k-points, spin-polarised, light settings) on 4 vCPUs (Intel Xeon), summing to 2.2 min.", "r²SCAN single point, 8 runs (spin-polarised): from 8 s to 27 s (both of those: 18 atoms, 192 k-points, light settings) on 16 vCPUs (AMD EPYC), summing to 2.1 min.", "r²SCAN relaxation, 3 runs (spin-polarised): from 14 s (18 atoms, 192 k-points, 4 steps) to 2.0 min (18 atoms, 192 k-points, 6 steps) on 16 vCPUs, summing to 2.5 min.", "r²SCAN single point with band energies (18 atoms, 484 k-points, bands at 115 k-points, spin-polarised): 47 s on 16 vCPUs (Intel Xeon).", "Together these used 97 vCPU-minutes."]}}